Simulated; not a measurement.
{"material": "monolayer arsenene on Co(10-10)", "family": "contacts to monolayer semiconductors", "design": {"channel": "arsenene", "contact": "Co", "face": "(10-10)"}, "system": "monolayer arsenene on Co(10-10)", "channel": "arsenene", "contact": "Co", "contact_structure": "hcp", "contact_face": "(10-10)", "method": "One unstrained sheet on a slab of the contact, relaxed in r²SCAN+rVV10 by our DFT code, with 0.1 eV of Gaussian smearing, from a structure that the learned potential PET-MAD had chosen and relaxed. The free sheet's HSE06 band edges, with spin–orbit shifts from r²SCAN in VASP, are placed by the electrostatic potential at the sheet's innermost atoms. The values are the cells' weighted mean.", "check_against_measurements": {"summary": "Against published spectra of 18 monolayers on clean conductors (such as those of Bruix et al.), hole barriers were 0.20 eV off (root mean square, and 0.64 at worst), and the change from one channel to another 0.13 eV off, while three monolayer transistors' electron barriers (Xing et al. and Liu et al.) were 0.16 to 0.63 eV under the calculated ones. The change from one contact to another is much less sure: in those spectra it was 0.23 eV off, no better than predicting no change (0.20), and in devices, mostly of thicker flakes that were calculated as one sheet, it was 0.34 eV off against 0.42, a gain that rests on one laboratory's series, with only 5 of 14 large calculated changes measured at half their size or more. One more measured contact gave no result, as its relaxation didn't settle. A later comparison, with one spectrum each of MoSSe, WSSe, PtTe₂, phosphorene, arsenene and PbI₂ (such as that of Sakano et al.), was worse: their hole barriers were 0.38 eV off (0.73 for phosphorene), and a change of channel 0.41 eV, against 0.73 for predicting none. Beyond those, only the dichalcogenides of Mo and W, PtSe₂, InSe and GaSe were compared. The other properties, the metallic compounds and most of the other contacts weren't.", "properties": {"electron barrier": {"bar": "missed, with an error of 0.23 eV in a change of contact in spectra, against 0.20 for predicting no change, though it met the bar in devices and, over all the spectra, for a change of channel", "least_change_taken_as_resolved": "0.45 eV"}, "hole barrier": {"bar": "missed, with an error of 0.23 eV in a change of contact in spectra, against 0.20 for predicting no change, though it met the bar in devices and, over all the spectra, for a change of channel", "least_change_taken_as_resolved": "0.45 eV"}}, "failed": {"a barrier's change between two contacts, against spectra": "an error in a change of 0.23 eV, against a bar of 0.40 and 0.20 for predicting no change, though it beat that against devices"}}, "limits": "This is an ideal, clean and static contact to an undoped sheet, unlike a metal that is evaporated straight onto one. The free sheet's edges are moved rigidly, which leaves out the contact's screening of the gap and the mixing of their states. Barriers read from transistors can be far lower. Only pure Fe, Co and Ni have spin, and no charge density wave is looked for, though a contact's free top layer can relax into one. The sheet can shift one thin slab's work function by up to about 0.3 eV.", "caution": "Some of these results are doubtful; see the notes after them.", "definitions": "The electron barrier is the sheet's conduction edge less the Fermi level, and the hole barrier the Fermi level less its valence edge. The spacing is between the two facing planes of atoms. The work of separation parts the two without letting either relax.", "free_sheet": {"structure": "buckled honeycomb", "lattice_A": [3.559, 3.559], "ionisation_energy_eV": 5.683, "electron_affinity_eV": 3.578}, "values": {"electron_barrier_eV": 0.788, "hole_barrier_eV": 1.317, "work_function_of_slab_underside_eV": 4.8, "vacuum_level_change_on_adding_sheet_eV": -0.399, "rigid_work_of_separation_J_per_m2": 1.918, "spacing_between_outer_planes_A": 1.913}, "cells": [{"contact_thickness": "8 planes", "contact_strains": [0.0131, -0.0116], "area_A2": 98.75, "weight": 0.5, "values": {"electron_barrier_eV": 0.785, "hole_barrier_eV": 1.32, "work_function_of_slab_underside_eV": 4.817, "vacuum_level_change_on_adding_sheet_eV": -0.418, "rigid_work_of_separation_J_per_m2": 1.917, "spacing_between_outer_planes_A": 1.911}, "largest_force_eV_per_A": 0.03, "structure_from_learned_potential": {"cell_A": [[-1.78, 9.248, 0.0], [-10.678, 0.0, 0.0], [0.0, 0.0, 24.12]], "symbols": ["As", "As", "As", "As", "As", "As", "As", "As", "As", "As", "As", "As", "As", "As", "As", "As", "As", "As", "Co", "Co", "Co", "Co", "Co", "Co", "Co", "Co", "Co", "Co", "Co", "Co", "Co", "Co", "Co", "Co", "Co", "Co", "Co", "Co", "Co", "Co", "Co", "Co", "Co", "Co", "Co", "Co", "Co", "Co", "Co", "Co", "Co", "Co", "Co", "Co", "Co", "Co", "Co", "Co", "Co", "Co", "Co", "Co", "Co", "Co", "Co", "Co", "Co", "Co", "Co", "Co", "Co", "Co", "Co", "Co", "Co", "Co", "Co", "Co", "Co", "Co", "Co", "Co", "Co", "Co", "Co", "Co", "Co", "Co", "Co", "Co", "Co", "Co", "Co", "Co", "Co", "Co", "Co", "Co"], "positions_A": [[-19.04, 8.19, 15.667], [-17.212, 9.175, 17.031], [-21.104, 11.147, 15.284], [-19.287, 12.279, 16.615], [-22.615, 14.253, 15.496], [-20.871, 15.326, 16.952], [-15.755, 8.102, 15.298], [-13.724, 9.39, 15.751], [-17.249, 11.265, 15.745], [-15.53, 12.492, 17.051], [-19.129, 14.434, 15.352], [-17.556, 15.449, 17.12], [-11.597, 7.88, 15.332], [-10.173, 9.246, 16.929], [-14.019, 12.05, 15.044], [-12.158, 12.083, 16.791], [-15.671, 14.608, 15.853], [-13.674, 15.407, 17.052], [-0.053, -0.026, 13.726], [-0.912, 4.6, 13.681], [-2.284, 0.98, 13.78], [-3.215, 5.526, 13.63], [-4.628, 1.868, 13.576], [-5.529, 6.479, 13.695], [-6.921, 2.785, 13.779], [-7.829, 7.46, 13.598], [-9.256, 3.721, 13.635], [-10.114, 8.294, 13.638], [-1.344, 6.912, 13.073], [-0.42, 2.293, 13.012], [-3.665, 7.848, 13.056], [-2.778, 3.25, 13.024], [-5.927, 8.808, 13.093], [-5.095, 4.172, 13.066], [-6.5, 0.481, 13.053], [-7.385, 5.093, 13.104], [-8.811, 1.373, 13.093], [-9.706, 6.001, 13.091], [-11.301, 8.785, 11.63], [-10.411, 4.161, 11.63], [-1.157, 0.462, 11.63], [-2.047, 5.086, 11.63], [-3.47, 1.387, 11.63], [-4.36, 6.011, 11.63], [-5.784, 2.312, 11.63], [-6.674, 6.936, 11.63], [-8.098, 3.237, 11.63], [-8.988, 7.86, 11.63], [-10.856, 6.473, 11.006], [-9.966, 1.85, 11.006], [-2.492, 7.398, 11.006], [-1.602, 2.774, 11.006], [-4.805, 8.323, 11.006], [-3.915, 3.699, 11.006], [-5.339, 0.0, 11.006], [-6.229, 4.624, 11.006], [-7.653, 0.925, 11.006], [-8.543, 5.549, 11.006], [-10.144, 8.323, 9.574], [-9.254, 3.699, 9.574], [0.0, 0.0, 9.574], [-0.89, 4.624, 9.574], [-2.314, 0.925, 9.574], [-3.204, 5.549, 9.574], [-4.627, 1.85, 9.574], [-5.517, 6.473, 9.574], [-6.941, 2.774, 9.574], [-7.831, 7.398, 9.574], [-9.699, 6.011, 8.957], [-8.81, 1.387, 8.957], [-1.335, 6.936, 8.957], [-0.445, 2.312, 8.957], [-3.648, 7.86, 8.957], [-2.758, 3.237, 8.957], [-5.962, 8.785, 8.957], [-5.072, 4.161, 8.957], [-6.496, 0.462, 8.957], [-7.386, 5.086, 8.957], [-8.988, 7.86, 7.502], [-8.098, 3.237, 7.502], [-11.301, 8.785, 7.502], [-10.411, 4.161, 7.502], [-1.157, 0.462, 7.502], [-2.047, 5.086, 7.502], [-3.47, 1.387, 7.502], [-4.36, 6.011, 7.502], [-5.784, 2.312, 7.502], [-6.674, 6.936, 7.502], [-8.543, 5.549, 7.0], [-7.653, 0.925, 7.0], [-10.856, 6.473, 7.0], [-9.966, 1.85, 7.0], [-2.492, 7.398, 7.0], [-1.602, 2.774, 7.0], [-4.805, 8.323, 7.0], [-3.915, 3.699, 7.0], [-5.339, 0.0, 7.0], [-6.229, 4.624, 7.0]]}, "structure_after_dft": {"cell_A": [[-1.78, 9.248, 0.0], [-10.678, 0.0, 0.0], [0.0, 0.0, 24.12]], "symbols": ["As", "As", "As", "As", "As", "As", "As", "As", "As", "As", "As", "As", "As", "As", "As", "As", "As", "As", "Co", "Co", "Co", "Co", "Co", "Co", "Co", "Co", "Co", "Co", "Co", "Co", "Co", "Co", "Co", "Co", "Co", "Co", "Co", "Co", "Co", "Co", "Co", "Co", "Co", "Co", "Co", "Co", "Co", "Co", "Co", "Co", "Co", "Co", "Co", "Co", "Co", "Co", "Co", "Co", "Co", "Co", "Co", "Co", "Co", "Co", "Co", "Co", "Co", "Co", "Co", "Co", "Co", "Co", "Co", "Co", "Co", "Co", "Co", "Co", "Co", "Co", "Co", "Co", "Co", "Co", "Co", "Co", "Co", "Co", "Co", "Co", "Co", "Co", "Co", "Co", "Co", "Co", "Co", "Co"], "positions_A": [[-19.126, 8.237, 15.919], [-17.258, 9.252, 17.2], [-21.074, 11.245, 15.563], [-19.384, 12.396, 17.079], [-22.936, 14.32, 15.908], [-21.063, 15.364, 17.169], [-15.844, 8.292, 15.372], [-13.741, 9.408, 15.953], [-17.458, 11.387, 15.966], [-15.629, 12.487, 17.223], [-19.403, 14.408, 15.571], [-17.785, 15.493, 17.169], [-11.651, 7.951, 15.6], [-10.269, 9.307, 17.156], [-14.109, 12.046, 15.231], [-12.258, 12.099, 17.003], [-15.838, 14.6, 16.034], [-13.952, 15.519, 17.343], [-0.023, -0.011, 13.795], [-0.875, 4.587, 13.811], [-2.302, 0.956, 13.894], [-3.205, 5.544, 13.717], [-4.638, 1.854, 13.708], [-5.505, 6.503, 13.803], [-6.942, 2.735, 13.776], [-7.842, 7.422, 13.74], [-9.248, 3.708, 13.72], [-10.143, 8.269, 13.77], [-1.34, 6.923, 13.086], [-0.413, 2.278, 13.038], [-3.626, 7.855, 13.061], [-2.78, 3.244, 13.048], [-5.948, 8.8, 13.079], [-5.053, 4.161, 13.075], [-6.497, 0.455, 13.06], [-7.373, 5.089, 13.173], [-8.816, 1.373, 13.143], [-9.714, 5.999, 13.069], [-11.301, 8.785, 11.671], [-10.411, 4.161, 11.671], [-1.157, 0.462, 11.671], [-2.047, 5.086, 11.671], [-3.47, 1.387, 11.671], [-4.36, 6.011, 11.671], [-5.784, 2.312, 11.671], [-6.674, 6.936, 11.671], [-8.098, 3.237, 11.671], [-8.988, 7.86, 11.671], [-10.856, 6.473, 10.978], [-9.966, 1.85, 10.978], [-2.492, 7.398, 10.978], [-1.602, 2.774, 10.978], [-4.805, 8.323, 10.978], [-3.915, 3.699, 10.978], [-5.339, 0.0, 10.978], [-6.229, 4.624, 10.978], [-7.653, 0.925, 10.978], [-8.543, 5.549, 10.978], [-10.144, 8.323, 9.524], [-9.254, 3.699, 9.524], [0.0, 0.0, 9.524], [-0.89, 4.624, 9.524], [-2.314, 0.925, 9.524], [-3.204, 5.549, 9.524], [-4.627, 1.85, 9.524], [-5.517, 6.473, 9.524], [-6.941, 2.774, 9.524], [-7.831, 7.398, 9.524], [-9.699, 6.011, 8.833], [-8.81, 1.387, 8.833], [-1.335, 6.936, 8.833], [-0.445, 2.312, 8.833], [-3.648, 7.86, 8.833], [-2.758, 3.237, 8.833], [-5.962, 8.785, 8.833], [-5.072, 4.161, 8.833], [-6.496, 0.462, 8.833], [-7.386, 5.086, 8.833], [-8.988, 7.86, 7.392], [-8.098, 3.237, 7.392], [-11.301, 8.785, 7.392], [-10.411, 4.161, 7.392], [-1.157, 0.462, 7.392], [-2.047, 5.086, 7.392], [-3.47, 1.387, 7.392], [-4.36, 6.011, 7.392], [-5.784, 2.312, 7.392], [-6.674, 6.936, 7.392], [-8.543, 5.549, 6.787], [-7.653, 0.925, 6.787], [-10.856, 6.473, 6.787], [-9.966, 1.85, 6.787], [-2.492, 7.398, 6.787], [-1.602, 2.774, 6.787], [-4.805, 8.323, 6.787], [-3.915, 3.699, 6.787], [-5.339, 0.0, 6.787], [-6.229, 4.624, 6.787]]}}, {"contact_thickness": "10 planes", "contact_strains": [0.0131, -0.0116], "area_A2": 98.75, "weight": 0.5, "values": {"electron_barrier_eV": 0.791, "hole_barrier_eV": 1.314, "work_function_of_slab_underside_eV": 4.783, "vacuum_level_change_on_adding_sheet_eV": -0.38, "rigid_work_of_separation_J_per_m2": 1.919, "spacing_between_outer_planes_A": 1.914}, "largest_force_eV_per_A": 0.018, "structure_from_learned_potential": {"cell_A": [[-1.78, 9.248, 0.0], [-10.678, 0.0, 0.0], [0.0, 0.0, 26.217]], "symbols": ["As", "As", "As", "As", "As", "As", "As", "As", "As", "As", "As", "As", "As", "As", "As", "As", "As", "As", "Co", "Co", "Co", "Co", "Co", "Co", "Co", "Co", "Co", "Co", "Co", "Co", "Co", "Co", "Co", "Co", "Co", "Co", "Co", "Co", "Co", "Co", "Co", "Co", "Co", "Co", "Co", "Co", "Co", "Co", "Co", "Co", "Co", "Co", "Co", "Co", "Co", "Co", "Co", "Co", "Co", "Co", "Co", "Co", "Co", "Co", "Co", "Co", "Co", "Co", "Co", "Co", "Co", "Co", "Co", "Co", "Co", "Co", "Co", "Co", "Co", "Co", "Co", "Co", "Co", "Co", "Co", "Co", "Co", "Co", "Co", "Co", "Co", "Co", "Co", "Co", "Co", "Co", "Co", "Co", "Co", "Co", "Co", "Co", "Co", "Co", "Co", "Co", "Co", "Co", "Co", "Co", "Co", "Co", "Co", "Co", "Co", "Co", "Co", "Co"], "positions_A": [[-12.096, 5.406, 17.746], [-10.269, 6.39, 19.111], [-14.164, 8.362, 17.35], [-12.339, 9.496, 18.673], [-15.666, 11.474, 17.572], [-13.916, 12.539, 19.023], [-8.81, 5.31, 17.387], [-6.787, 6.612, 17.829], [-10.296, 8.479, 17.823], [-8.579, 9.71, 19.13], [-12.169, 11.656, 17.423], [-10.604, 12.666, 19.217], [-4.66, 5.098, 17.407], [-3.23, 6.466, 18.999], [-7.074, 9.276, 17.117], [-5.212, 9.301, 18.861], [-8.728, 11.828, 17.937], [-6.725, 12.625, 19.129], [0.02, 0.011, 15.862], [-0.887, 4.686, 15.674], [-2.315, 0.946, 15.711], [-3.174, 5.518, 15.717], [-4.648, 1.827, 15.759], [-5.572, 6.446, 15.803], [-6.952, 2.752, 15.711], [-7.801, 7.454, 15.858], [-9.266, 3.706, 15.773], [-10.144, 8.339, 15.654], [-1.339, 6.954, 15.119], [-0.442, 2.317, 15.169], [-3.65, 7.845, 15.158], [-2.765, 3.226, 15.156], [-5.938, 8.766, 15.078], [-5.081, 4.139, 15.141], [-6.514, 0.476, 15.092], [-7.403, 5.074, 15.121], [-8.832, 1.397, 15.133], [-9.663, 6.032, 15.16], [-11.301, 8.785, 13.714], [-10.411, 4.161, 13.714], [-1.157, 0.462, 13.714], [-2.047, 5.086, 13.714], [-3.47, 1.387, 13.714], [-4.36, 6.011, 13.714], [-5.784, 2.312, 13.714], [-6.674, 6.936, 13.714], [-8.098, 3.237, 13.714], [-8.988, 7.86, 13.714], [-10.856, 6.473, 13.077], [-9.966, 1.85, 13.077], [-2.492, 7.398, 13.077], [-1.602, 2.774, 13.077], [-4.805, 8.323, 13.077], [-3.915, 3.699, 13.077], [-5.339, 0.0, 13.077], [-6.229, 4.624, 13.077], [-7.653, 0.925, 13.077], [-8.543, 5.549, 13.077], [-10.144, 8.323, 11.647], [-9.254, 3.699, 11.647], [0.0, 0.0, 11.647], [-0.89, 4.624, 11.647], [-2.314, 0.925, 11.647], [-3.204, 5.549, 11.647], [-4.627, 1.85, 11.647], [-5.517, 6.473, 11.647], [-6.941, 2.774, 11.647], [-7.831, 7.398, 11.647], [-9.699, 6.011, 11.009], [-8.81, 1.387, 11.009], [-1.335, 6.936, 11.009], [-0.445, 2.312, 11.009], [-3.648, 7.86, 11.009], [-2.758, 3.237, 11.009], [-5.962, 8.785, 11.009], [-5.072, 4.161, 11.009], [-6.496, 0.462, 11.009], [-7.386, 5.086, 11.009], [-8.988, 7.86, 9.584], [-8.098, 3.237, 9.584], [-11.301, 8.785, 9.584], [-10.411, 4.161, 9.584], [-1.157, 0.462, 9.584], [-2.047, 5.086, 9.584], [-3.47, 1.387, 9.584], [-4.36, 6.011, 9.584], [-5.784, 2.312, 9.584], [-6.674, 6.936, 9.584], [-8.543, 5.549, 8.953], [-7.653, 0.925, 8.953], [-10.856, 6.473, 8.953], [-9.966, 1.85, 8.953], [-2.492, 7.398, 8.953], [-1.602, 2.774, 8.953], [-4.805, 8.323, 8.953], [-3.915, 3.699, 8.953], [-5.339, 0.0, 8.953], [-6.229, 4.624, 8.953], [-7.831, 7.398, 7.508], [-6.941, 2.774, 7.508], [-10.144, 8.323, 7.508], [-9.254, 3.699, 7.508], [0.0, 0.0, 7.508], [-0.89, 4.624, 7.508], [-2.314, 0.925, 7.508], [-3.204, 5.549, 7.508], [-4.627, 1.85, 7.508], [-5.517, 6.473, 7.508], [-7.386, 5.086, 7.0], [-6.496, 0.462, 7.0], [-9.699, 6.011, 7.0], [-8.81, 1.387, 7.0], [-1.335, 6.936, 7.0], [-0.445, 2.312, 7.0], [-3.648, 7.86, 7.0], [-2.758, 3.237, 7.0], [-5.962, 8.785, 7.0], [-5.072, 4.161, 7.0]]}, "structure_after_dft": {"cell_A": [[-1.78, 9.248, 0.0], [-10.678, 0.0, 0.0], [0.0, 0.0, 26.217]], "symbols": ["As", "As", "As", "As", "As", "As", "As", "As", "As", "As", "As", "As", "As", "As", "As", "As", "As", "As", "Co", "Co", "Co", "Co", "Co", "Co", "Co", "Co", "Co", "Co", "Co", "Co", "Co", "Co", "Co", "Co", "Co", "Co", "Co", "Co", "Co", "Co", "Co", "Co", "Co", "Co", "Co", "Co", "Co", "Co", "Co", "Co", "Co", "Co", "Co", "Co", "Co", "Co", "Co", "Co", "Co", "Co", "Co", "Co", "Co", "Co", "Co", "Co", "Co", "Co", "Co", "Co", "Co", "Co", "Co", "Co", "Co", "Co", "Co", "Co", "Co", "Co", "Co", "Co", "Co", "Co", "Co", "Co", "Co", "Co", "Co", "Co", "Co", "Co", "Co", "Co", "Co", "Co", "Co", "Co", "Co", "Co", "Co", "Co", "Co", "Co", "Co", "Co", "Co", "Co", "Co", "Co", "Co", "Co", "Co", "Co", "Co", "Co", "Co", "Co"], "positions_A": [[-12.188, 5.463, 18.033], [-10.322, 6.478, 19.317], [-14.119, 8.474, 17.675], [-12.428, 9.618, 19.195], [-15.987, 11.554, 18.007], [-14.113, 12.59, 19.279], [-8.911, 5.497, 17.498], [-6.816, 6.63, 18.061], [-10.505, 8.607, 18.079], [-8.684, 9.711, 19.335], [-12.452, 11.628, 17.678], [-10.826, 12.722, 19.273], [-4.708, 5.195, 17.717], [-3.321, 6.541, 19.277], [-7.159, 9.272, 17.334], [-5.305, 9.336, 19.103], [-8.881, 11.822, 18.141], [-7.0, 12.752, 19.447], [-0.001, -0.036, 15.888], [-0.9, 4.645, 15.85], [-2.306, 0.937, 15.835], [-3.2, 5.491, 15.884], [-4.614, 1.813, 15.915], [-5.54, 6.465, 15.9], [-6.943, 2.771, 15.825], [-7.818, 7.429, 15.994], [-9.245, 3.727, 15.909], [-10.155, 8.329, 15.817], [-1.334, 6.928, 15.17], [-0.434, 2.312, 15.274], [-3.652, 7.844, 15.25], [-2.776, 3.227, 15.179], [-5.921, 8.751, 15.146], [-5.078, 4.151, 15.193], [-6.516, 0.47, 15.155], [-7.362, 5.08, 15.169], [-8.791, 1.387, 15.184], [-9.683, 6.025, 15.19], [-11.301, 8.785, 13.781], [-10.411, 4.161, 13.781], [-1.157, 0.462, 13.781], [-2.047, 5.086, 13.781], [-3.47, 1.387, 13.781], [-4.36, 6.011, 13.781], [-5.784, 2.312, 13.781], [-6.674, 6.936, 13.781], [-8.098, 3.237, 13.781], [-8.988, 7.86, 13.781], [-10.856, 6.473, 13.077], [-9.966, 1.85, 13.077], [-2.492, 7.398, 13.077], [-1.602, 2.774, 13.077], [-4.805, 8.323, 13.077], [-3.915, 3.699, 13.077], [-5.339, 0.0, 13.077], [-6.229, 4.624, 13.077], [-7.653, 0.925, 13.077], [-8.543, 5.549, 13.077], [-10.144, 8.323, 11.637], [-9.254, 3.699, 11.637], [0.0, 0.0, 11.637], [-0.89, 4.624, 11.637], [-2.314, 0.925, 11.637], [-3.204, 5.549, 11.637], [-4.627, 1.85, 11.637], [-5.517, 6.473, 11.637], [-6.941, 2.774, 11.637], [-7.831, 7.398, 11.637], [-9.699, 6.011, 10.946], [-8.81, 1.387, 10.946], [-1.335, 6.936, 10.946], [-0.445, 2.312, 10.946], [-3.648, 7.86, 10.946], [-2.758, 3.237, 10.946], [-5.962, 8.785, 10.946], [-5.072, 4.161, 10.946], [-6.496, 0.462, 10.946], [-7.386, 5.086, 10.946], [-8.988, 7.86, 9.5], [-8.098, 3.237, 9.5], [-11.301, 8.785, 9.5], [-10.411, 4.161, 9.5], [-1.157, 0.462, 9.5], [-2.047, 5.086, 9.5], [-3.47, 1.387, 9.5], [-4.36, 6.011, 9.5], [-5.784, 2.312, 9.5], [-6.674, 6.936, 9.5], [-8.543, 5.549, 8.804], [-7.653, 0.925, 8.804], [-10.856, 6.473, 8.804], [-9.966, 1.85, 8.804], [-2.492, 7.398, 8.804], [-1.602, 2.774, 8.804], [-4.805, 8.323, 8.804], [-3.915, 3.699, 8.804], [-5.339, 0.0, 8.804], [-6.229, 4.624, 8.804], [-7.831, 7.398, 7.368], [-6.941, 2.774, 7.368], [-10.144, 8.323, 7.368], [-9.254, 3.699, 7.368], [0.0, 0.0, 7.368], [-0.89, 4.624, 7.368], [-2.314, 0.925, 7.368], [-3.204, 5.549, 7.368], [-4.627, 1.85, 7.368], [-5.517, 6.473, 7.368], [-7.386, 5.086, 6.759], [-6.496, 0.462, 6.759], [-9.699, 6.011, 6.759], [-8.81, 1.387, 6.759], [-1.335, 6.936, 6.759], [-0.445, 2.312, 6.759], [-3.648, 7.86, 6.759], [-2.758, 3.237, 6.759], [-5.962, 8.785, 6.759], [-5.072, 4.161, 6.759]]}}], "notes_on_the_results": {"notes": ["in the first cell, the atoms of the sheet's lowest plane lie from 1.46 to 2.26 Å over the contact's top plane, and the barriers are means over places that differ by up to 0.20 eV", "in the second cell, the atoms of the sheet's lowest plane lie from 1.45 to 2.26 Å over the contact's top plane, and the barriers are means over places that differ by up to 0.18 eV", "a bond in the sheet has changed by over 10%, so the barriers only say where the free sheet's edges would lie"]}, "run_times": ["starting structure from the learned potential PET-MAD, 2 runs (98 to 118 atoms): 107 to 111 s each on 16 vCPUs (Intel Xeon).", "r²SCAN+rVV10 relaxation in our DFT code, 2 runs (98 to 118 atoms): 2,889 to 3,032 s each on 60 vCPUs (AMD EPYC).", "r²SCAN+rVV10 single point in our DFT code, 2 runs (98 to 118 atoms): 1,707 to 2,107 s each on 60 vCPUs (AMD EPYC).", "r²SCAN+rVV10 single points on the whole and its two parts in our DFT code, 2 runs (98 to 118 atoms): 804 to 1,070 s each on 60 vCPUs (AMD EPYC)."]}